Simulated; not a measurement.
{"formula": "Ag3AuF8", "space_group": "C222", "property": "surface energy and work function", "of": {"face": "(1 1 2)", "terminations": ["half a plane of F, with F at 0.25 Å and Ag at 0.73 Å beneath it as cut", "half a plane of F, with 2 F at 0.16 Å beneath it as cut"]}, "method": {"name": "r²SCAN on a slab", "program": "dft"}, "notes": ["The cut leaves half of one plane on each side, and a face that ends in a whole plane can have very different values.", "The cut breaks 9.5 Ag–F (2.11 to 2.33 Å) and 1.4 Au–F (1.93 Å) bonds per nm², besides 0.7 Au–F (2.71 Å) contacts, for the two new faces together.", "The slab's two sides differ, so its energy and stress are their means, and any pair of numbers is in the order of the terminations.", "The slab is bare and stoichiometric. A learned potential (PET-OMat) chose its cut and starting positions, from which r²SCAN relaxed it, with its middle held.", "The values leave out spin–orbit coupling.", "The remaining notes are on the crystal's structure and ground state.", "Without a U, r²SCAN can turn an insulating oxide or halide with moments into a metal.", "r²SCAN can give a metal moments that are too large, or that the real one lacks, and can choose the wrong order."], "caution": "Some of these results are doubtful; see the notes after them.", "values": {"mean_surface_energy_J_per_m2": null, "work_function_eV": null}, "structure": {"cell": {"a": 5.413, "b": 11.318, "c": 6.567}, "sites": [["Ag", "2a", 0, 0, 0], ["Ag", "4k", 0.25, 0.25, 0.7465], ["Au", "2d", 0, 0, 0.5], ["F", "4g", 0, 0.195, 0], ["F", "4h", 0, 0.2399, 0.5], ["F", "8l", 0.2511, 0.4958, 0.7112]], "relaxed_in": "r²SCAN", "starting_structure": "a calculated one from the Alexandria database", "slab": {"atoms": 120, "thickness_A": 13.6, "surface_cell": {"a": 6.27, "b": 23.74, "gamma": 82.6}}}, "ground_state": {"method": "r²SCAN", "program": "dft", "energy_above_hull_meV_per_atom": 116, "magnetic_order": "antiferromagnetic"}, "notes_on_the_results": {"notes": ["More than 3.5 Å below the face, neighbouring atoms move 1.0 Å against each other as the slab relaxes, so it may no longer be a piece of this crystal. So its figures are unreliable, and none is given as a value."], "on_the_method": {"known_error": "None applies, since it gives no value."}}, "run_times": {"this_property": ["The learned potential PET-OMat, first guess at the structure, which DFT may not use (24 atoms): 11 s on 4 vCPUs (Intel Xeon).", "The learned potential PET-OMat, screening and relaxations of candidate slabs, 6 runs: from 13 s (at most 96 atoms) to 14 min (at most 96 atoms, 9 faces) on 16 vCPUs, summing to 42 min.", "r²SCAN relaxation in a fixed cell, 2 runs (120 atoms, 12 k-points, spin-polarised, cell with vacuum): 30 min (23 steps) and 59 min (14 steps) on 32 vCPUs.", "r²SCAN relaxation in a fixed cell, 2 runs (spin-polarised, cell with vacuum): 12 min (48 atoms, 28 k-points, 8 steps) and 31 min (96 atoms, 14 k-points, 12 steps) on 16 vCPUs (Intel Xeon).", "r²SCAN single point, 2 runs (120 atoms, 27 k-points, spin-polarised, cell with vacuum): 9.4 to 21 min each on 32 vCPUs.", "r²SCAN single point, 5 runs (spin-polarised): from 2.9 min (48 atoms, 250 k-points) to 13 min (24 atoms, 690 k-points) on 16 vCPUs, summing to 34 min.", "Together these used 96 vCPU-hours.", "These runs were for 4 cuts of its faces together."]}}